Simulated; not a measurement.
{"formula": "TiV2Ga2", "space_group": "P4/mbm", "property": "altermagnetism and spin splitting", "method": {"name": "r²SCAN", "program": "dft", "known_error": "Its classing of a given order agreed with a second analysis for all 137 antiferromagnets in our tests, so it is as sure as the calculated order and structure."}, "notes": ["In the calculated order, spins are parallel out to 3.27 Å, and opposed in all of the V–V pairs at 3.33 Å and in half at 3.56 Å. The real crystal's pattern can be another.", "The remaining notes are on the crystal's structure and ground state.", "r²SCAN can give a metal moments that are too large, or that the real one lacks, and can choose the wrong order."], "caution": "The crystal's structure or ground state is in some doubt; see the notes after the results.", "structure": {"cell": {"a": 6.797, "c": 3.268}, "sites": [["Ti", "2a", 0, 0, 0], ["V", "4h", 0.1733, 0.6733, 0.5], ["Ga", "4g", 0.372, 0.872, 0]], "relaxed_in": "r²SCAN", "starting_structure": "a calculated one from the Alexandria database"}, "values": {"is_altermagnet": false, "largest_spin_moment_within_a_sphere_μB": 1.39, "best_other_order_less_best_altermagnet_meV_per_magnetic_atom": -13}, "ground_state": {"method": "r²SCAN", "program": "dft", "energy_above_hull_meV_per_atom": 99, "magnetic_order": "antiferromagnetic"}, "notes_on_the_results": {"notes": ["It isn't an altermagnet, since a translation takes one spin's atoms to the other's, which makes the two spins' bands the same at every k-point. Of the orders that were searched, the best altermagnet lies 13 meV per V higher. That compares the best order of each sort on the structure and k-points of the search's rougher runs, and so leaves out what each gains by relaxing.", "The remaining notes are on the crystal's structure and ground state.", "In its magnetic order, a distortion shifts atoms by up to 0.02 Å, which is averaged out in the structure that is given."]}}